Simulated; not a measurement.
{"formula": "Mo4Mn3", "space_group": "P6/mmm", "property": "orbital make-up of the electronic states", "method": {"name": "r²SCAN, with Löwdin's projections of the states", "program": "our DFT code", "known_error": "In our tests on 61 crystals, our DFT code and VASP agreed within 0.05 eV on a centre and 1 point on a share nine times in ten, but another choice of orbitals often changes a share by 10 to 60% of itself, and typically moves a centre by 0.1 eV, or by 0.3 for an early metal's d and 0.7 for a metal's p."}, "notes": ["Our DFT code projects the states on free atoms' orbitals, made orthogonal by Löwdin's method, and our own script averages over energy, so counts and shares are approximate.", "A shell's centre is the mean energy of the middle 80% of its filled states, over all its element's atoms, and its marks are the means around their 10% and 90% points. Its count includes its share of the bonds, so a formally empty shell has one too.", "Energies are from the Fermi level, and states are counted down to −12 eV, or −17 for Mo 4d. A shell may have gaps between its marks, so its centre is a mean and needn't be a level. Weight in a distant band can pull a mark far out, and the centre too.", "Densities of states are of both spins, and are converged to about 5%, except beside narrow peaks and in dips. Those at the Fermi level are averaged over about 0.1 eV, so beside a steep edge they take in its tail.", "The rest of the states lies in shells that aren't named, such as most elements' outer s, or in no orbital, as between the atoms. Most metals' empty p shells aren't projected on, so their neighbours' counts and shares take in part of that weight.", "The remaining notes are on the crystal's structure and ground state.", "A non-collinear magnetic order, of which none was calculated, may be lower.", "r²SCAN can give a metal moments that are too large, or that the real one lacks, and can choose the wrong order."], "caution": "The crystal's structure or ground state is in some doubt; see the notes after the results.", "structure": {"cell": {"a": 4.88, "c": 4.861}, "sites": [["Mo", "2c", "1/3", "2/3", 0], ["Mo", "2e", 0, 0, 0.245], ["Mn", "3g", 0.5, 0, 0.5]], "relaxed_in": "r²SCAN", "starting_structure": "a calculated one from the Alexandria database"}, "values": {"filled_shells": {"Mo 4d": {"electrons_per_atom": 5.3, "centre_eV": -2.51, "lower_mark_eV": -4.6, "upper_mark_eV": -0.6}, "Mn 3d": {"electrons_per_atom": 5.7, "centre_eV": -2.79, "lower_mark_eV": -4.5, "upper_mark_eV": -0.8}}, "states_at_the_fermi_level_per_eV_per_atom": 0.58, "mean_states_per_eV_per_atom_in_ranges_from_the_fermi_level": {"−1.5 to 0 eV": 1.02, "−0.3 to 0 eV": 0.7, "0 to 0.3 eV": 0.77, "0 to 1.5 eV": 0.95}, "shares_at_the_fermi_level_percent": {"Mo 4d": 53, "Mn 3d": 37, "the rest": 10}, "states_at_the_fermi_level_per_eV_per_atom_of_its_element": {"Mo 4d": 0.54, "Mn 3d": 0.5}}, "ground_state": {"method": "r²SCAN", "program": "our DFT code", "energy_above_hull_meV_per_atom": 108, "magnetic_order": "antiferromagnetic"}, "notes_on_the_results": {"notes": ["Within 1.5 eV of the Fermi level the density of states, per eV and atom and averaged over about 0.1 eV, is highest (1.32) at −1.40 eV. Within 1.5 eV of the Fermi level it is lowest (0.58) at −0.05 eV.", "The remaining notes are on the crystal's structure and ground state.", "In its magnetic order, a distortion strains the crystal by up to 0.4% and shifts atoms by up to 0.08 Å, which is averaged out in the structure that is given."]}, "run_times": {"this_property": ["Our DFT code, r²SCAN single point with density of states (14 atoms, 9×9×9 k-mesh, 16×16×16 k-mesh for the density of states, spin-polarised): 9.0 min on 16 vCPUs (AMD EPYC)."]}}